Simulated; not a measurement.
{"formula": "CoNi2CuN", "space_group": "P4/mmm", "property": "plasma frequency and Fermi velocity", "method": {"name": "r²SCAN", "program": "The DFT code and BoltzTraP2 26.3.1", "known_error": "In our tests on 28 metals, its plasma frequencies missed the measured ones by 13% in the median and were mostly too high, most of all in the magnets Fe and FeSn, at 1.7 and 2.6 times the measured."}, "notes": ["BoltzTraP2 interpolated the bands from 360 irreducible k-points. The sums over the Fermi surface are at 300 K, without spin–orbit coupling. The plasma frequency is Drude's, unscreened. All electrons are taken to have one mean free path λ, which isn't calculated. Correlations that make electrons heavier are left out.", "These are the figures of the magnetic order that is given, and can change much with that order.", "The remaining notes are on the crystal's structure and ground state.", "r²SCAN can give a metal moments that are too large, or that the real one lacks, and can choose the wrong order."], "structure": {"cell": {"a": 3.722, "c": 3.699}, "sites": [["Co", "1a", 0, 0, 0], ["Ni", "2e", 0, 0.5, 0.5], ["Cu", "1c", 0.5, 0.5, 0], ["N", "1b", 0, 0, 0.5]], "relaxed_in": "r²SCAN", "starting_structure": "a calculated one from the Alexandria database"}, "values": {"plasma_frequency_eV": 3.18, "rms_fermi_velocity_1e5_m_per_s": 2.69, "resistivity_times_mean_free_path_1e-16_ohm_m2": 14.9, "lowest_plasma_frequency_eV": 2.98, "highest_plasma_frequency_eV": 3.28, "resistivity_times_mean_free_path_along_best_axis_1e-16_ohm_m2": 14.0, "resistivity_times_mean_free_path_along_worst_axis_1e-16_ohm_m2": 17.0, "spin_polarisation_of_current_percent": 25}, "ground_state": {"method": "r²SCAN", "program": "dft", "energy_above_hull_meV_per_atom": 26, "magnetic_order": "ferromagnetic"}, "notes_on_the_results": {"notes": ["The plasma frequency is 3.28 eV in the ab plane and 2.98 along c, with a root mean square of 3.18.", "The resistivity times λ is 14.0 × 10⁻¹⁶ Ω m² in the ab plane and 17.0 along c, with a harmonic mean of 14.9.", "The mean plasma frequency is 2.52 eV for the majority spin and 1.95 eV for the minority spin, which add in squares. In these sums the two spins have 0.13 and 0.42 states per eV and atom, with root-mean-square velocities of 4.42 and 1.87 × 10⁵ m/s. With one relaxation time, the current's spin polarisation is 25%, in favour of the majority spin."]}, "run_times": {"this_property": ["r²SCAN single point with band energies (5 atoms, 1,936 k-points, bands at 144 k-points, spin-polarised): 31 s on 4 vCPUs (AMD EPYC).", "r²SCAN single point with band energies, 2 runs (5 atoms, 1,936 k-points, spin-polarised): 11 s (bands at 360 k-points) and 13 s (bands at 320 k-points) on 16 vCPUs (AMD EPYC).", "BoltzTraP2, band interpolation and Boltzmann transport, 2 runs (5 atoms, 9 bands): 7 s (144 irreducible k-points) and 9 s (360 irreducible k-points) on 4 vCPUs (AMD EPYC).", "Together these used 9.5 vCPU-minutes."]}}